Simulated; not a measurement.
{"formula": "HgRuF5", "space_group": "C2/c", "property": "magnetic ground state among collinear orders", "method": {"name": "r²SCAN+rVV10", "program": "dft", "known_error": "On insulators without a U in our tests, it told rightly whether a magnet has a net moment or is an antiferromagnet in 124 of 135, missed measured ordered moments by 0.4 μB on average, and gave an order to 9 of 22 that really have none. Its competing phases and elements may have used any of our builds. Put on one zero, their energies agreed within 0.13 meV per atom in nine of ten, but about one magnetic run in fifty ended in another state."}, "notes": ["The moments are spins alone, and a site's is that within a sphere whose radius is about 0.4 of its atom's shortest bond. That holds only a third to three quarters of a 4d or 5d ion's spin.", "A label such as F2 counts that element's sites, in the structure's order.", "The values with spin–orbit coupling rest on a further run, with no atom moved and the spins started along c. All the others leave it out.", "Without a U, the gap in r²SCAN+rVV10 of a compound with moments on an open d shell can be several times too narrow.", "The magnetic orders were compared without spin–orbit coupling, which is strong on Ru, and can change which is lowest."], "caution": "Some of these results are doubtful; see the notes after them.", "structure": {"cell": {"a": 6.251, "b": 8.426, "c": 7.211, "beta": 100.96}, "sites": [["Hg", "4e", 0, 0.4023, 0.25], ["Ru", "4a", 0, 0, 0], ["F", "4e", 0, 0.1045, 0.25], ["F", "8f", 0.155, 0.1803, 0.6353], ["F", "8f", 0.1971, 0.4232, 0.9806]], "relaxed_in": "r²SCAN+rVV10", "starting_structure": "a calculated one from the Alexandria database"}, "values": {"magnetic_order": "antiferromagnetic", "kind_of_order_is_decided_in_this_method": false, "net_moment_μB_per_formula_unit": 0.0, "site_moments_μB": {"Ru": [0.64, -0.64], "F2": [0.03, -0.03]}, "with_spin_orbit": {"sizes_of_spin_moments_μB": {"Ru": 0.64}}, "without_it_on_the_same_k_points": {"sizes_of_spin_moments_μB": {"Ru": 0.64}}, "list_of_orders": [{"order": "parallel spins", "energy_meV_per_magnetic_atom": 0}, {"order": "spins opposed in none of the Ru–Ru pairs at 3.62 Å and all at 5.20 Å", "energy_meV_per_magnetic_atom": 0.8}, {"order": "the ground state's order (spins opposed in all of the Ru–Ru pairs at 3.62 Å and half at 5.20 Å)", "energy_meV_per_magnetic_atom": 1.4}, {"order": "spins opposed in none of the Ru–Ru pairs at 3.62 Å and half at 5.20 Å", "energy_meV_per_magnetic_atom": 1.7}]}, "ground_state": {"method": "r²SCAN+rVV10", "program": "dft", "energy_above_hull_meV_per_atom": 52}, "notes_on_the_results": {"notes": ["By their coarse meshes of k-points, the list's energies can be several meV off.", "The crystal's strongest bonds, judged by their lengths, formed layers before its relaxation, and now form a three-dimensional network.", "The magnetic order is undecided, since the lowest states are too close to rank with confidence. One of them has a net moment of 1.0 μB per formula unit, and the values are for another. Spins are opposed in all of the Ru–Ru pairs at 3.61 Å. The spins form alternating (1 1 −2) layers, 3.1 Å apart.", "This is the lowest state found from 15 collinear starts. The list's distances and energies, per Ru, are from rougher runs with fewer k-points, on the structure relaxed from parallel spins. With the two compared states relaxed and with the full k-points, this state lies 1.0 meV per Ru below parallel spins. The gap depends on the order: in r²SCAN+rVV10 and on the same k-points, another state, with a net moment of 1.0 μB per formula unit, has a gap that is 0.25 eV narrower. The list leaves out further states, from +2.4 up.", "The ground state's band edges weren't searched for again with spin–orbit coupling, so its gap with that may be too wide."]}}